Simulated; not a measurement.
{"formula": "HfTi2Sn", "space_group": "P4/mmm", "property": "magnetocrystalline anisotropy and orbital moments", "method": {"name": "r²SCAN with spin–orbit coupling, in the projected form, by second variation, summed by tetrahedra, without the spins' canting", "program": "dft", "known_error": "On 20 ferromagnetic metals in our tests, given their measured structures and orders, it had the measured easy direction for 16 and the anisotropy constant within a factor of two for 10, but another order can reverse its sign. r²SCAN has no unique form for spins that can tilt. On 60 random magnets with small cells, in the DFT code but with smearing, older PAW data and coarser k-meshes, the spin–orbit part in its multicollinear form, which we trust less, differed from the projected form's by a median of 21%, and had the other sign for 6."}, "notes": ["With so heavy an element, second variation can be a third off a self-consistent result.", "The anisotropy is for 0 K, and includes the dipolar energy. We haven't tested the orbital moments against measurements.", "The remaining notes are on the crystal's structure and ground state.", "r²SCAN can give a metal moments that are too large, or that the real one lacks, and can choose the wrong order."], "values": {"anisotropy_constant_MJ_per_m3": -0.28, "anisotropy_energy_meV_per_magnetic_atom": -0.068, "easy_plane_at_right_angles_to": "c", "direction_is_clear_of_the_k_point_error": true, "orbital_moments_μB": {"spins along c": {"Ti": -0.031}, "spins along a": {"Ti": -0.051}}}, "structure": {"cell": {"a": 4.427, "c": 3.928}, "sites": [["Hf", "1a", 0, 0, 0], ["Ti", "2e", 0, 0.5, 0.5], ["Sn", "1c", 0.5, 0.5, 0]], "relaxed_in": "r²SCAN", "starting_structure": "a calculated one from the Alexandria database"}, "ground_state": {"method": "r²SCAN", "program": "dft", "energy_above_hull_meV_per_atom": 41, "magnetic_order": "antiferromagnetic"}, "notes_on_the_results": {"notes": ["In the calculated order, spins are opposed in all of the Ti–Ti pairs at 3.13 Å and in all at 3.93 Å. The real crystal's pattern can be another.", "Spin–orbit coupling is added to the collinear state by second variation. In r²SCAN the spin moments within atomic spheres are Ti ±0.84 μB.", "The spins lie in the plane at right angles to c. Along c they cost 0.068 meV per magnetic atom more, so K = −0.284 MJ/m³, to within about 0.027 from the k-points and how they are summed.", "In meV per magnetic atom, the energy along a less that along c is made of −0.084 from spin–orbit coupling in second variation with smearing, +0.013 from removing the smearing and +0.002 from the dipolar fields between the atoms (without a sample's shape). Half the change in each element's spin–orbit energy is Hf −0.088, Ti +0.001, Sn −0.003. That splits what two elements cause together equally between them, and would add up to the first part if second order were exact.", "Orbital moments are means over a site's atoms, projected on orthogonalised (Löwdin) atomic orbitals, in second variation, and positive where parallel to the atom's spin.", "The dipolar part is summed over the spin density of the run without spin–orbit coupling. It leaves out each atom's field on itself, taking an atom to be all the points that lie nearest to it. With touching spheres as the atoms, it would be +0.003 meV per magnetic atom, in place of +0.002.", "In its projected form, r²SCAN sees the spin density only along the direction that is being tested, so a tilt of the spins away from that direction has no exchange field. Symmetry lets the spins cant when they lie along some of these directions. The projected form leaves out the energy of that canting, which can exceed the whole anisotropy, and reverse its sign.", "The finest k-mesh has 3,240 points. The directions' energies are summed on it by tetrahedra, which have no smearing but converge more slowly with the k-mesh. The density, the spin and orbital moments and the elements' shares have a Gaussian smearing of 0.1 eV. The PAW data and the cutoff, of 396 eV, are the defaults of the DFT code.", "The remaining notes are on the crystal's structure and ground state.", "Another structure of this formula, one from Alexandria in space group Cmcm, lies 30 meV per atom below the crystal."]}, "run_times": {"this_property": ["r²SCAN single point (8 atoms, 405 k-points, spin-polarised): 25 s on 4 vCPUs (Intel Xeon).", "NumPy and SciPy, dipolar sum over the spin density: 4 s on 4 vCPUs (Intel Xeon).", "r²SCAN single point with force-theorem magnetic anisotropy, continued from the converged state (8 atoms, 405 k-points, 3,240-point k-mesh for the non-self-consistent bands, spin-polarised): 3.3 min on 4 vCPUs (Intel Xeon).", "Together these used 15 vCPU-minutes."]}}